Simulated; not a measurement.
{"formula": "Ag2NiMnO4", "space_group": "P2/m", "property": "lattice thermal conductivity", "of": {"temperature_K": 300}, "method": {"name": "the phonons' Boltzmann equation with three-phonon, four-phonon and isotope scattering but none by spins, and wave-like tunnelling between branches, on forces from r²SCAN+U", "program": "The DFT code, phono3py 4.13 and FourPhonon 1.3, with our own scripts for the force constants", "known_error": "In our test of r²SCAN near 300 K on 44 crystals that are bonded in three dimensions, it lay typically 13% above single crystals' measured values and 50% above polycrystals', and one in ten was off by a factor of 2. None of those was a metal or a magnet, or held hydrogen."}, "notes": ["The conductivity is a mean over directions, for the perfect lattice as it is at 0 K, whether or not that survives to this temperature.", "The force constants were fitted to the forces in 86 randomly displaced supercells, with Born charges found by perturbation theory with PBEsol+U, on the crystal as relaxed in that, with a U of 3.9 eV on Mn and 6.2 eV on Ni.", "The forces are those of the antiferromagnetic state that was calculated, at 0 K. Heat that the spins carry is left out, and so is their scattering of phonons. That scattering would lower the lattice's part, above all where the spins are disordered. In our test at 300 K, MnF₂, MnO and MnTe, and NiO and Fe₂O₃ with a U, came out at 0.7 to 1.4 times their measured conductivities, but Cr₂O₃ at 3.4 times.", "The strongest bonds set the cubic forces' share, which says little of a loosely held atom.", "The carriers' medians are weighted by the heat that each mode carries, and that of the free path needn't be the product of the other two. These medians follow whichever modes still carry the heat, so more scattering can raise them.", "Branches are counted from the lowest at each wavevector.", "The phonons' mesh has 1,071 wavevectors, and a listed mode's share of the heat is that of all its equivalent wavevectors together. The modes nearest Γ also stand for the longer waves that the mesh misses, so their shares, and those of the lowest frequencies, depend on the mesh. The four-phonon rates are sampled at random, so the lifetime and share of a mode that is scattered mostly that way can be far off.", "Tunnelling between branches is in the conductivity, and is left out of the shares of the heat and of the medians.", "The grains' walls are taken to scatter every phonon. The values by axis within one grain include tunnelling.", "The crystal is taken as perfectly ordered, and any mixing of its elements on one kind of site, as in a solid solution, would usually lower the conductivity, and greatly if their masses differ widely.", "An element's sites are numbered in the order in which the structure lists them.", "The heat capacity and the diffusivity too are the vibrations' alone.", "Wavevectors q are in the reciprocal axes of the conventional cell.", "The remaining notes are on the crystal's structure and ground state.", "In our tests on oxides, the gap in r²SCAN with a U missed measured ones by 0.5 eV on average, and was about as often too wide as too narrow.", "r²SCAN+U can choose the wrong magnetic order, or give one to a crystal that really has none."], "caution": "The crystal's structure or ground state is in some doubt; see the notes after the results.", "structure": {"cell": {"a": 5.189, "b": 2.948, "c": 6.424, "beta": 106.51}, "sites": [["Ag", "1a", 0, 0, 0], ["Ag", "1e", 0.5, 0.5, 0], ["Ni", "1f", 0, 0.5, 0.5], ["Mn", "1g", 0.5, 0, 0.5], ["O", "2m", 0.1325, 0, 0.3378], ["O", "2n", 0.4094, 0.5, 0.6615]], "relaxed_in": "r²SCAN+U (U = 2.4 eV on Ni and 1.7 eV on Mn)", "starting_structure": "a calculated one, made by putting other elements into a structure from the Materials Project or the Crystallography Open Database and relaxing it with the learned potential PET-OMat"}, "values": {"conductivity_W_per_m_K": 23, "conductivity_by_axis_W_per_m_K": {"a": 16, "b": 24, "c": 26}, "principal_conductivities_W_per_m_K": [16, 24, 27], "isotopically_pure_conductivity_W_per_m_K": 23, "conductivity_in_100_nm_grains_W_per_m_K": 14, "conductivity_by_axis_within_one_100_nm_grain_W_per_m_K": {"a": 12, "b": 18, "c": 12}, "frequency_below_which_heat_is_carried_in_100_nm_grains_cm-1": {"50%": 129, "90%": 287}, "percent_of_heat_by_the_lowest_three_branches_in_100_nm_grains": 34, "lattice_thermal_diffusivity_mm2_per_s": 8.2, "isochoric_heat_capacity_MJ_per_m3_K": 2.76, "heat_carriers": {"median_free_path_nm": 39, "median_speed_km_per_s": 3.5, "median_lifetime_ps": 14, "percent_of_heat_capacity_that_carries_half_the_heat": 3.0}, "frequency_below_which_heat_is_carried_cm-1": {"50%": 85, "90%": 254}, "percent_of_heat_by_frequency_cm-1": {"0 to 50": 28, "50 to 100": 29, "100 to 150": 16, "150 to 200": 11, "200 to 250": 6, "250 to 300": 5, "300 to 350": 1, "over 350": 4}, "percent_of_heat_by_branch": {"1": 25, "2": 13, "3": 14, "4": 5, "5": 6, "6": 7, "7 to 24": 30}, "modes_that_carry_the_most_heat": [{"branch": 1, "at": "q = (1/9, 1/17, 0)", "equivalent_wavevectors": 4, "frequency_cm-1": 21, "speed_km_per_s": 5.0, "lifetime_ps": 170, "percent_of_heat": 4.9}, {"branch": 1, "at": "q = (1/9, 0, 0)", "equivalent_wavevectors": 2, "frequency_cm-1": 18, "speed_km_per_s": 5.5, "lifetime_ps": 210, "percent_of_heat": 4.3}, {"branch": 3, "at": "q = (0, 1/17, 1/7)", "equivalent_wavevectors": 4, "frequency_cm-1": 62, "speed_km_per_s": 7.0, "lifetime_ps": 44, "percent_of_heat": 2.5}, {"branch": 3, "at": "q = (0, 0, 1/7)", "equivalent_wavevectors": 2, "frequency_cm-1": 60, "speed_km_per_s": 7.6, "lifetime_ps": 52, "percent_of_heat": 2.2}, {"branch": 1, "at": "q = (1/9, 2/17, 0)", "equivalent_wavevectors": 4, "frequency_cm-1": 30, "speed_km_per_s": 3.9, "lifetime_ps": 100, "percent_of_heat": 1.5}, {"branch": 1, "at": "q = (0, 1/17, 0)", "equivalent_wavevectors": 2, "frequency_cm-1": 10, "speed_km_per_s": 1.6, "lifetime_ps": 870, "percent_of_heat": 1.4}, {"branch": 3, "at": "q = (1/9, 0, −1/7)", "equivalent_wavevectors": 2, "frequency_cm-1": 49, "speed_km_per_s": 6.1, "lifetime_ps": 52, "percent_of_heat": 1.3}, {"branch": 1, "at": "q = (2/9, 1/17, −1/7)", "equivalent_wavevectors": 4, "frequency_cm-1": 37, "speed_km_per_s": 4.6, "lifetime_ps": 56, "percent_of_heat": 1.1}], "heat_capacity_weighted_anharmonic_linewidth_percent_of_frequency": 0.85, "cubic_forces_at_classical_thermal_displacements_percent_of_harmonic": 16, "four_phonon_percent_of_heat_carrying_phonons_scattering": 18, "tunnelling_percent_of_conductivity": 1}, "ground_state": {"method": "r²SCAN+U", "program": "dft", "energy_above_hull_meV_per_atom": 0, "magnetic_order": "antiferromagnetic"}, "notes_on_the_results": {"notes": ["The direction of the lowest principal value lies along a.", "The conductivity would be 46% higher without four-phonon scattering, and 2% lower in the relaxation-time approximation. The rise without four-phonon scattering is more than those collisions' share suggests, partly since it rests on modes with little other scattering, which are sampled coarsely.", "Our own correction for the longest sound waves, which phono3py's mesh samples poorly, gives 9% of the conductivity.", "By the fitted force constants, the lowest optical mode at Γ is 81 cm⁻¹, moving the atoms mostly along b, with 81% of its kinetic energy on Ag (72% on Ag2); and the lowest mode of the waves that double the cell, at q = (0, 0, 1/2), is 35 cm⁻¹, moving the atoms mostly along b, with 34% of its kinetic energy on Ni, 34% on O (18% on O1 and 16% on O2) and 31% on Mn. Under 40 cm⁻¹ the fit can be off by tens of cm⁻¹, and can hide a weak instability. A mode can be low because its atoms are heavy, so these shares needn't show which atom is held most loosely.", "A separate calculation of its harmonic spectrum, by frozen waves, found no imaginary mode at its own wavevectors.", "The remaining notes are on the crystal's structure and ground state.", "In rougher runs, whose k-points may differ, another magnetic order lies only 2.1 meV per Ni or Mn atom above the one that is given, and has a gap in r²SCAN+U that is about 0.4 eV narrower."]}, "run_times": {"this_property": ["Drawing of randomly displaced supercells: 2 s on 4 vCPUs (AMD EPYC).", "r²SCAN+U single point, 90 runs (spin-polarised): from 26 s (48 atoms, 18 k-points) to 2.5 min (80 atoms, 12 k-points) on 16 vCPUs (AMD EPYC), summing to 94 min.", "PBEsol+U single point, 12 runs (16 atoms, spin-polarised): from 10 s (30 k-points, light settings) to 19 s (48 k-points) on 4 vCPUs (AMD EPYC), summing to 2.9 min.", "PBEsol+U single point, 2 runs (16 atoms, spin-polarised): 14 s (192 k-points) and 15 s (240 k-points) on 16 vCPUs.", "PBEsol+U search for the lowest filling of the orbitals, 2 runs (16 atoms, spin-polarised, light settings): 8 s (18 k-points) and 9 s (15 k-points) on 4 vCPUs (AMD EPYC).", "PBEsol+U relaxation (16 atoms, 100 k-points, spin-polarised, 6 steps): 16 s on 16 vCPUs (AMD EPYC).", "PBEsol+U single point with band energies, 3 runs (16 atoms, 192 k-points, spin-polarised): from 16 s (bands at 15 k-points) to 33 s (bands at 194 k-points) on 16 vCPUs (AMD EPYC), summing to 67 s.", "PBEsol+U DFPT permittivity and Born charges with their ground state (16 atoms, 192 k-points, further k-points of its own for the field's response, spin-polarised): 2.4 min on 16 vCPUs (AMD EPYC).", "phono3py and FourPhonon, phonon Boltzmann transport with three-phonon scattering and randomly sampled four-phonon processes, after a fit of force constants to given forces (8 atoms, 1,071 three-phonon q-points): 5.1 min on 16 vCPUs (AMD EPYC).", "Together these used 28 vCPU-hours."]}}